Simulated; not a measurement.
{"formula": "Cd(CH4N2S)2(SCN)2", "space_group": "P-1", "property": "band gap", "method": {"name": "HSE06, without phonons or spin–orbit coupling, but for the values that name the coupling", "program": "dft"}, "notes": ["Coordinates of k are in the reciprocal axes of the conventional cell."], "structure": {"cell": {"a": 3.998, "b": 7.496, "c": 10.043, "alpha": 84.97, "beta": 80.49, "gamma": 77.17}, "sites": [["Cd", "1a", 0, 0, 0], ["C", "2i", 0.1022, 0.8257, 0.3099], ["C", "2i", 0.2326, 0.3107, 0.1927], ["N", "2i", 0.0348, 0.0872, 0.7773], ["N", "2i", 0.0279, 0.5462, 0.7868], ["N", "2i", 0.364, 0.216, 0.2959], ["H", "2i", 0.1279, 0.5029, 0.6929], ["H", "2i", 0.1229, 0.4707, 0.8665], ["H", "2i", 0.2489, 0.2432, 0.3921], ["H", "2i", 0.4409, 0.8965, 0.72], ["S", "2i", 0.2825, 0.7063, 0.431], ["S", "2i", 0.3946, 0.2527, 0.0272]], "relaxed_in": "r²SCAN+rVV10", "starting_structure": "a measured one from the Crystallography Open Database"}, "values": {"band_gap_eV": 4.64, "gap_type": "indirect", "valence_top_at": "Γ", "conduction_bottom_at": "zone-boundary point k = (0.5, 0, 0.5)", "least_direct_gap_eV": 4.78, "least_direct_gap_at": "zone-boundary point k = (0.5, 0, 0.5)", "band_gap_with_spin_orbit_eV": 4.64}, "ground_state": {"method": "r²SCAN+rVV10", "program": "dft", "energy_above_hull_meV_per_atom": 86, "band_gap_eV": 3.88, "magnetic_order": "none"}, "notes_on_the_results": {"notes": ["Spin–orbit coupling doesn't change the gap in r²SCAN on this structure, and so is taken not to change HSE06's."], "on_the_method": {"known_error": "In our tests on crystals other than halides to which it gave 4 to 6 eV, HSE06 missed 14 measured band gaps by 0.4 eV on average, nearly always too narrow, and 28 edges of absorption by as much, either way."}}, "run_times": {"this_property": ["HSE06 single point with band energies (23 atoms, 20 k-points, bands at 11 k-points): 21 s on 16 vCPUs (AMD EPYC).", "r²SCAN single point (23 atoms, 30 k-points): 12 s on 4 vCPUs (AMD EPYC).", "r²SCAN single point (23 atoms, 140 k-points): 12 s on 16 vCPUs (AMD EPYC).", "r²SCAN single point with band energies, 2 runs (23 atoms, 30 k-points): 9 s (bands at 76 k-points) and 11 s (bands at 155 k-points) on 16 vCPUs (AMD EPYC).", "r²SCAN+SOC single point with band energies (23 atoms, 30 k-points, with a search for the band edges over many further k-points): 20 s on 16 vCPUs (AMD EPYC).", "Together these used 20 vCPU-minutes.", "Of these, the runs added for a study of the band edges with spin–orbit coupling (methods run: r²SCAN, r²SCAN+SOC) used 15 vCPU-minutes.", "A calculation may also rest on runs that weren't added for it."]}}